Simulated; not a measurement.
{"material": "amorphous Zn₇₁Ga₁₅W₁₄ oxide", "nominal_atomic_percent": {"Ga": 6.37, "O": 57.54, "W": 5.94, "Zn": 30.15}, "how_its_cells_were_made": "The learned potential PET-MAD-S 1.6 cooled 6 melts of about 99 atoms (starting temperature 2200 to 2700 K) at 48 to 60 K/ps, with its pressure corrected to DFT's, to 45% of their starting temperature, and then to 300 K in a few ps. VASP, in r²SCAN+rVV10 without spin, then relaxed each glass's atoms and volume at 0 K. Springs kept the hot anions from pairing. So fast a quench leaves more disorder than a real glass has, and the composition may really crystallise or unmix.", "cell": "Number 4 of 6. One cell's values scatter about the glass's.", "atoms_in_the_cell": {"Ga": 6, "O": 56, "W": 6, "Zn": 29}, "structure": {"method": "A learned potential's quench, last relaxed in r²SCAN+rVV10 by our DFT code.", "cubic_cell_side_angstrom": 10.611, "positions_angstrom": {"Ga": [[7.75, 9.16, 6.98], [5.81, 3.88, 8.39], [4.81, 9.29, 7.97], [7.0, 3.4, 0.71], [9.95, 6.96, 6.58], [7.65, 5.64, 4.76]], "O": [[2.13, 6.2, 2.82], [9.43, 2.61, 4.88], [8.98, 8.42, 5.8], [8.14, 0.33, 7.42], [5.98, 9.29, 6.57], [3.18, 0.37, 1.52], [1.56, 8.81, 5.13], [0.47, 0.38, 7.55], [4.31, 9.58, 4.03], [9.66, 3.13, 7.76], [8.57, 4.19, 0.05], [8.95, 9.73, 2.05], [2.03, 1.49, 9.42], [0.13, 9.44, 10.0], [9.74, 10.51, 4.45], [0.55, 8.15, 7.71], [8.34, 8.46, 8.62], [3.05, 9.16, 7.28], [6.63, 3.95, 4.74], [6.03, 0.3, 1.42], [0.21, 1.51, 1.61], [3.16, 9.16, 9.86], [7.1, 9.1, 3.85], [1.36, 6.96, 10.21], [6.67, 2.62, 7.11], [1.33, 9.12, 2.37], [4.11, 3.28, 4.43], [1.64, 1.0, 4.48], [2.59, 3.52, 1.41], [3.76, 7.1, 5.55], [2.66, 6.38, 7.84], [5.15, 0.24, 8.96], [4.62, 8.41, 1.37], [6.13, 1.32, 4.67], [7.93, 2.33, 1.91], [5.56, 4.3, 1.44], [1.11, 3.74, 3.94], [1.61, 3.46, 6.71], [6.58, 6.86, 5.51], [9.87, 6.16, 8.36], [0.98, 6.44, 5.73], [8.67, 1.02, 10.1], [10.61, 4.75, 1.58], [4.09, 1.79, 6.62], [9.37, 7.14, 0.23], [9.7, 7.5, 3.44], [6.81, 6.78, 0.66], [5.21, 7.56, 8.6], [9.1, 5.45, 5.86], [4.88, 4.47, 6.78], [5.15, 6.34, 3.14], [8.07, 5.16, 3.03], [6.28, 2.7, 9.8], [3.96, 3.62, 9.01], [3.92, 6.01, 0.29], [6.93, 5.35, 8.5]], "W": [[1.51, 4.59, 2.44], [5.43, 2.6, 5.66], [8.87, 9.06, 3.78], [10.48, 7.56, 9.51], [2.32, 7.6, 6.42], [5.18, 6.74, 1.4]], "Zn": [[7.09, 7.17, 9.33], [2.65, 9.03, 1.06], [5.37, 8.26, 4.87], [4.62, 10.5, 0.25], [9.55, 10.51, 8.77], [7.0, 1.13, 8.87], [1.05, 7.64, 3.63], [9.53, 2.53, 0.57], [0.07, 10.12, 1.26], [3.32, 7.23, 9.45], [2.45, 2.55, 5.22], [10.6, 1.63, 3.61], [5.62, 10.6, 3.2], [2.01, 1.63, 0.76], [7.83, 0.42, 1.13], [8.17, 3.24, 3.57], [3.79, 1.68, 8.59], [3.01, 4.52, 7.46], [10.46, 4.06, 5.96], [4.06, 4.0, 0.23], [0.77, 2.26, 8.09], [0.68, 10.42, 5.78], [8.76, 4.56, 8.68], [8.79, 5.77, 1.41], [8.62, 1.97, 6.52], [2.67, 10.3, 3.48], [1.79, 10.07, 8.74], [5.25, 4.41, 3.36], [5.61, 6.3, 7.03]]}}, "density": {"method": "The volume that VASP's r²SCAN+rVV10 gave after the learned potential's quench.", "known_error": "It was 4% from the measured density (root mean square) in 45 oxide glasses and dense films.", "g_per_cm3": 6.0}, "thermal_conductivity": {"method": "Calculated by the harmonic theory of Allen and Feldman, in r²SCAN+rVV10 without spin, by our plane-wave PAW DFT code. That relaxed the cell's atoms again at its volume, to 0.003 eV/Å, and found its force constants by perturbation theory, at 500 eV and Γ. They were interpolated to 4×4×4 wavevectors, with the long-ranged forces of the Born charges. A mode's diffusivity sums its couplings to the others by the heat flux, and we gave that sum's delta function a Gaussian's standard deviation of 0.99 meV, which is four spacings of the lower half of the modes. The modes have Bose–Einstein statistics, and the structure is frozen at every temperature. Anharmonicity, the long free paths of sound waves, any electrons' heat and a film's interfaces are left out.", "known_error": "It usually reads low, and it failed its check on films. For about 55 bulk oxide glasses at room temperature, it gave a median 0.8 of the measured value, and 0.65 to 1.1 for eight in ten. About a quarter of those were measured as diffusivities, which we multiplied by our own heat capacities. For 19 oxide and nitride films the median was 0.8 too, but that range was 0.5 to 1.6, and it predicted the changes between one laboratory's films no better than assuming none. In–Zn and In–Ga–Zn oxides read 0.45 to 0.75, and no oxide of Hf or Zr could be checked. Other temperatures are nearly unchecked, and the cold values can be much lower still, as Si₃N₄'s was at 100 K.", "cautions": ["Some of these results are doubtful; see the notes after them."], "at_300_k_w_per_m_k": 0.699, "along_x_y_and_z_at_300_k_w_per_m_k": [0.732, 0.641, 0.723], "by_temperature_w_per_m_k": {"100 K": 0.417, "150 K": 0.535, "200 K": 0.611, "250 K": 0.663, "300 K": 0.699, "400 K": 0.742, "500 K": 0.766, "600 K": 0.781}, "notes_on_the_results": {"cautions": ["In this cell, the Bragg reflections are near or over our limit for a glass, so there may be some crystalline order."]}}, "dielectric_response": {"method": "Perturbation theory in r²SCAN+rVV10 by our DFT code, on a shifted 2×2×2 mesh, with the ions' part from the harmonic modes at Γ. One soft mode can dominate that part in a cell.", "known_error": "These weren't themselves checked against measurements. In 356 oxide cells both constants were a median 2% above those of a method in VASP, whose static constant erred by about 25% against measured oxides. That one was 1.6 to 1.8 times too high for five of nine films with much La or Zr, and only 0.4 to 0.6 of the four highest measured constants, those of Nb₂O₅, SrTa₂O₆, LaLuO₃ and a bismuth borate.", "electronic_dielectric_constant": 4.04, "static_dielectric_constant": 13.4, "mean_born_charges_e": {"Ga": 2.88, "O": -2.01, "W": 5.28, "Zn": 2.2}}, "run_times": ["r²SCAN+rVV10 relaxation, perturbation theory with a field and Allen–Feldman sums in our DFT code (97 atoms): 371 s on 16 vCPUs (AMD EPYC)."]}